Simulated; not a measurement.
{"formula": "Rb2Tl2Br5", "space_group": "Ima2", "property": "electric field gradients and quadrupole couplings", "method": {"name": "r²SCAN+rVV10", "program": "dft", "known_error": "In our tests on 74 crystals, 83 quadrupole couplings of various elements lay typically 10% from the measured ones, and within 25% four times in five, though small ones can be far off."}, "notes": ["The gradients are for atoms at rest. Vzz is the tensor's principal value of largest size. A coupling is the size of eQVzz/h, for the isotope's tabulated quadrupole moment Q (Stone, IAEA, INDC(NDS)-0833, 2021). A site's number counts its element's sites in the structure's order.", "Spin–orbit coupling is left out, which can move the gradients at and beside Tl. In our tests it moved some heavy elements' by next to nothing, and Bi's in Bi₂Se₃ by over half.", "We haven't compared a gradient at Tl1 and Tl2 with measurement, so the known error doesn't cover it."], "caution": "Some of these results are doubtful; see the notes after them.", "structure": {"cell": {"a": 23.281, "b": 8.429, "c": 7.46}, "sites": [["Rb", "8c", 0.1064, 0.0291, 0], ["Tl", "4a", 0, 0, 0.498], ["Tl", "4b", 0.25, 0.5649, 0.0407], ["Br", "4b", 0.25, 0.5694, 0.4724], ["Br", "8c", 0.017, 0.7493, 0.2487], ["Br", "8c", 0.1242, 0.0675, 0.4956]], "relaxed_in": "r²SCAN+rVV10", "starting_structure": "a calculated one from the Alexandria database"}, "values": {"sites": {"Rb": {"Vzz_1e21_V_per_m2": -1.05, "asymmetry": 0.61, "isotope": "87Rb", "quadrupole_coupling_size_MHz": 3.39, "highest_NQR_line_MHz": 1.8}, "Tl1": {"Vzz_1e21_V_per_m2": -4.83, "asymmetry": 0.56}, "Tl2": {"Vzz_1e21_V_per_m2": 5.75, "asymmetry": 0.45}, "Br1": {"Vzz_1e21_V_per_m2": 4.12, "asymmetry": 0.88, "Vzz_axis": "at 46° to its shortest bond (to Tl)", "isotope": "79Br", "quadrupole_coupling_size_MHz": 30.8, "highest_NQR_line_MHz": 17.3}, "Br2": {"Vzz_1e21_V_per_m2": 31.5, "asymmetry": 0.01, "Vzz_axis": "towards a neighbouring Tl", "isotope": "79Br", "quadrupole_coupling_size_MHz": 235, "highest_NQR_line_MHz": 117}, "Br3": {"Vzz_1e21_V_per_m2": 15.5, "asymmetry": 0.12, "Vzz_axis": "along a (towards a neighbouring Tl)", "isotope": "79Br", "quadrupole_coupling_size_MHz": 116, "highest_NQR_line_MHz": 58.1}}}, "ground_state": {"method": "r²SCAN+rVV10", "program": "dft", "energy_above_hull_meV_per_atom": 88, "magnetic_order": "none"}, "notes_on_the_results": {"notes": ["By Löwdin's projections, Br1's p orbital along the axis of Vzz holds 1.80 electrons, and the two across it 1.88 each on average; Br2's p orbital along the axis of Vzz holds 1.58 electrons, and the two across it 1.92 each on average; Br3's p orbital along the axis of Vzz holds 1.70 electrons, and the two across it 1.91 each on average. These counts move charge from anions to cations, so they compare only between sites with like neighbours, and to about 0.03 electron. In our tests such counts followed large changes of a gradient, but not always those of about 10%.", "At Rb, Tl1 and Tl2, a coarser mesh of k-points may change the gradient by up to a quarter, or by 0.04 × 10²¹ V/m² where it is small.", "Where the asymmetry is near 1, Vzz's sign and axis say little."]}, "run_times": {"this_property": ["r²SCAN+rVV10 single point with electric field gradients, 2 runs (18 atoms): 55 s (144 k-points) and 84 s (288 k-points) on 16 vCPUs (Intel Xeon).", "r²SCAN+rVV10 single point (18 atoms, 144 k-points): 2.5 min on 16 vCPUs (Intel Xeon).", "Together these used 77 vCPU-minutes."]}}